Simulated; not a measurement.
{"formula": "TlInSe2", "space_group": "I4/mcm", "property": "Seebeck coefficient against doping and temperature", "of": {"carriers": "holes"}, "method": {"name": "Boltzmann equation at a constant relaxation time, on HSE06's bands with spin–orbit coupling, as our own script fitted them to its levels and r²SCAN's", "program": "The DFT code and BoltzTraP2 26.3.1", "known_error": "In our tests on 16 doped crystals with gaps under 1 eV in r²SCAN, it missed 66 measured coefficients by 20 μV/K in the median, and nine in ten by under 70."}, "notes": ["BoltzTraP2 interpolated the bands from 82 k-points that symmetry leaves distinct, and misses further points near the edges by about 1 meV.", "Each mass is that of one parabolic band with as many holes and the same conductivity or Seebeck coefficient. Those are of the holes alone, and count the undoped crystal's own among them.", "The values without an axis are for grains of all orientations side by side.", "While one sign of carrier conducts, the coefficient depends on how the relaxation time changes with energy, and not on its length. The second set of values has scattering in proportion to the density of states, which in doped crystals missed measurements by more, nearly always falling short, and sometimes had the wrong sign.", "The highest power factor is sought among the dopings of 10¹⁷ to 10²¹ per cm³ that give the coefficient the carriers' own sign, and leave the Fermi level within 0.5 eV of the gap.", "Doping only moves the Fermi level in the static crystal's bands, which is crude at 10²¹ per cm³. Phonon drag and polarons are left out, and whether the crystal can be so doped or so heated isn't calculated.", "The remaining notes are on the crystal's structure and ground state.", "Without spin–orbit coupling, a narrow gap in r²SCAN+rVV10 of a compound of Sb, Te, Hg or Tl can be too wide as well as too narrow.", "With spin–orbit coupling a gap in r²SCAN+rVV10 is usually too narrow, so it needn't be nearer the real one than the gap without."], "caution": "Some of these results are doubtful; see the notes after them.", "structure": {"cell": {"a": 8.06, "c": 6.858}, "sites": [["Tl", "4a", 0, 0, 0.25], ["In", "4b", 0, 0.5, 0.25], ["Se", "8h", 0.1736, 0.6736, 0]], "relaxed_in": "r²SCAN+rVV10", "starting_structure": "a measured one from the Crystallography Open Database"}, "values": {"net_doping_per_cm3": [1e+18, 1e+19, 1e+20, 1e+21], "seebeck_coefficient_microvolt_per_K": {"300 K": [413, 221, 70, null], "600 K": [500, 304, 127, null], "900 K": [514, 354, 169, null]}, "seebeck_coefficient_with_scattering_by_density_of_states_microvolt_per_K": {"300 K": [364, 178, 44, null], "600 K": [452, 257, 86, null], "900 K": [456, 303, 120, null]}, "seebeck_coefficient_by_axis_microvolt_per_K": {"a": {"300 K": [412, 219, 69, null], "600 K": [497, 301, 124, null], "900 K": [524, 350, 164, null]}, "c": {"300 K": [425, 233, 83, null], "600 K": [521, 325, 148, null], "900 K": [443, 382, 198, null]}}, "conductivity_over_relaxation_time_1e18_per_ohm_m_s": {"300 K": [0.064, 0.63, 5.9, null], "600 K": [0.06, 0.6, 5.6, null], "900 K": [0.059, 0.56, 5.3, null]}, "conductivity_over_relaxation_time_by_axis_1e18_per_ohm_m_s": {"a": {"300 K": [0.087, 0.86, 7.8, null], "600 K": [0.081, 0.8, 7.4, null], "900 K": [0.077, 0.74, 6.9, null]}, "c": {"300 K": [0.017, 0.18, 1.9, null], "600 K": [0.019, 0.19, 2.0, null], "900 K": [0.022, 0.2, 2.0, null]}}, "undoped_seebeck_coefficient_microvolt_per_K": {"600 K": -21, "900 K": -39}, "undoped_seebeck_coefficient_with_scattering_by_density_of_states_microvolt_per_K": {"600 K": -149, "900 K": -105}, "undoped_seebeck_coefficient_by_axis_microvolt_per_K": {"a": {"600 K": 192, "900 K": 135}, "c": {"600 K": -598, "900 K": -452}}, "undoped_conductivity_over_relaxation_time_1e18_per_ohm_m_s": {"600 K": 0.00058, "900 K": 0.019}, "undoped_conductivity_over_relaxation_time_by_axis_1e18_per_ohm_m_s": {"a": {"600 K": 0.00064, "900 K": 0.02}, "c": {"600 K": 0.00047, "900 K": 0.017}}, "undoped_carriers_of_each_sign_per_cm3": {"600 K": 4700000000000000.0, "900 K": 1.6e+17}, "fermi_level_below_the_valence_band_top_eV": {"300 K": [-0.06, 0.01, 0.14, null], "600 K": [-0.17, -0.05, 0.12, null], "900 K": [-0.31, -0.13, 0.09, null]}, "conductivity_mass_in_electron_masses": {"300 K": [0.44, 0.44, 0.48, null], "600 K": [0.47, 0.47, 0.5, null], "900 K": [0.5, 0.5, 0.53, null]}, "seebeck_mass_in_electron_masses": {"300 K": [0.53, 0.53, 0.52, null], "600 K": [0.53, 0.53, 0.52, null], "900 K": [0.52, 0.52, 0.52, null]}, "highest_power_factor_over_relaxation_time_1e10_W_per_m_K2_s": {"300 K": 3.6, "600 K": 9.1, "900 K": 15}, "doping_at_that_power_factor_per_cm3": {"300 K": 3e+19, "600 K": 8e+19, "900 K": 1e+20}, "seebeck_coefficient_at_that_power_factor_microvolt_per_K": {"300 K": 138, "600 K": 145, "900 K": 150}, "gap_of_these_bands_eV": 0.89}, "ground_state": {"method": "r²SCAN+rVV10", "program": "dft", "energy_above_hull_meV_per_atom": 0, "magnetic_order": "none"}, "notes_on_the_results": {"notes": ["The bands are r²SCAN's, corrected by a fit to HSE06's own levels at 36 k-points. Near the edges the fit misses a point that is left out of it by about 1 meV, on average.", "The bands have a gap of 0.89 eV, against a gap of 0.73 eV in r²SCAN with spin–orbit coupling.", "Within 0.3 eV of their top, the valence bands have maxima at the zone-boundary point k = (1, 0, 0) (one valley). Here k is in the reciprocal axes of the conventional cell. Valleys with a barrier of under 15 meV between them count as one.", "The undoped crystal's own electrons and holes change the coefficient by 10 μV/K or more up to 10¹⁸ per cm³ at 900 K, and the second set's often at heavier doping and lower temperature too. Those values hang on the gap, and on giving electrons and holes the same relaxation time.", "The undoped values hang on the gap, and the coefficient above all on the assumption that electrons and holes have the same relaxation time. At 600 K they hold only for a perfect crystal, since a real one's defects can outnumber so few carriers. At 300 K the gap is too wide for the sums to give them.", "A null Seebeck coefficient at one doping is where the Fermi level would lie over 0.5 eV beyond the gap, which wasn't calculated."]}, "run_times": {"this_property": ["r²SCAN single point, 2 runs (8 atoms): 4 s (45 k-points) and 6 s (192 k-points) on 4 vCPUs (AMD EPYC).", "r²SCAN single point with band energies, 2 runs (8 atoms, 5×5×5 k-mesh): 4 s (bands at 3 k-points) and 15 s (bands at 59 k-points) on 4 vCPUs (AMD EPYC).", "r²SCAN+SOC single point with band energies, 4 runs (8 atoms, 5×5×5 k-mesh): from 6 s (bands at 6 k-points) to 11 s (bands at 48 k-points) on 16 vCPUs (AMD EPYC), summing to 38 s.", "Gaussian-process model of a hybrid's correction to the bands, 3 runs: 1 s each on 4 vCPUs (AMD EPYC), summing to 3 s.", "HSE06+SOC single point with band energies, 2 runs (8 atoms, 3×3×3 k-mesh, light settings): 2.3 min (bands at 12 k-points) and 2.5 min (bands at 18 k-points) on 16 vCPUs (AMD EPYC).", "BoltzTraP2, band interpolation and Boltzmann transport (8 atoms, 3 bands, 82 irreducible k-points): 3 s on 4 vCPUs (AMD EPYC).", "BoltzTraP2, band interpolation and search for valleys (8 atoms, 3 bands, 82 irreducible k-points): 2 s on 4 vCPUs (AMD EPYC).", "Together these used 90 vCPU-minutes."]}}